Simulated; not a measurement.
{"formula": "LaYSb2O8", "space_group": "I-4", "property": "electronic permittivity and Born charges", "method": {"name": "HSE06 perturbation theory, with the ions held, on the structure from r²SCAN", "program": "dft", "known_error": "In our tests of HSE06 on 19 crystals without moments, the electronic permittivity was typically 2% from the measured one, and at worst 35% too low."}, "notes": ["The indices and the reflectance, at normal incidence, hold well below the gap and above the vibrations, and the polarisability is by Clausius and Mossotti's relation. A single permittivity is a mean over directions, and the single index and the reflectance follow from the mean electronic permittivity. The principal indices are listed lowest first, and the birefringence is their spread.", "Tensors have x along a and y in the plane of a and b, and a Born tensor is that of the atom at its site's listed position, with a row for each direction of the field. An element's sites are numbered in the structure's order.", "The structure's stability wasn't tested in HSE06.", "The values leave out spin–orbit coupling.", "The remaining notes are on the crystal's structure and ground state.", "The gap in r²SCAN is typically 20 to 30% too narrow, by our tests."], "caution": "Some of these results are doubtful; see the notes after them.", "values": {"electronic_permittivity": 3.85, "refractive_index": 1.96, "principal_refractive_indices": [1.943, 1.972, 1.972], "birefringence": 0.029, "reflectance_below_the_gap": 0.106, "electronic_polarisability_Å3_per_formula_unit": 18.8, "electronic_permittivity_tensor": [[3.89, 0, 0], [0, 3.89, 0], [0, 0, 3.77]], "born_charges_e": [{"site": "La", "mean": 4.25, "tensor": [[4.31, 0.11, 0], [-0.11, 4.31, 0], [0, 0, 4.11]]}, {"site": "Y", "mean": 4.07, "tensor": [[4.13, 0.13, 0], [-0.13, 4.13, 0], [0, 0, 3.95]]}, {"site": "Sb1", "mean": 4.35, "tensor": [[4.32, -0.12, 0], [0.12, 4.32, 0], [0, 0, 4.4]]}, {"site": "Sb2", "mean": 4.34, "tensor": [[4.3, -0.19, 0], [0.19, 4.3, 0], [0, 0, 4.42]]}, {"site": "O1", "mean": -2.13, "tensor": [[-2.11, -0.43, -0.03], [-0.45, -2.22, 0.27], [-0.03, 0.34, -2.06]]}, {"site": "O2", "mean": -2.12, "tensor": [[-2.01, -0.37, 0.01], [-0.39, -2.19, -0.31], [-0.03, -0.41, -2.16]]}]}, "structure": {"cell": {"a": 5.32, "c": 11.421}, "sites": [["La", "2a", 0, 0, 0], ["Y", "2c", 0, 0.5, 0.25], ["Sb", "2b", 0, 0, 0.5], ["Sb", "2d", 0, 0.5, 0.75], ["O", "8g", 0.1637, 0.2512, 0.4104], ["O", "8g", 0.1811, 0.7484, 0.8335]], "relaxed_in": "r²SCAN", "starting_structure": "a calculated one from the Alexandria database"}, "ground_state": {"method": "r²SCAN", "program": "dft", "energy_above_hull_meV_per_atom": 69, "magnetic_order": "none"}, "notes_on_the_results": {"notes": ["Those differ slightly, which adds to the error of any difference between the runs, and can by itself fail a check.", "The field's first k-mesh was too coarse, so HSE06's response is from a finer one."]}, "run_times": {"this_property": ["HSE06 single point (12 atoms, 16 k-points): 19 s on 16 vCPUs (Intel Xeon).", "HSE06 DFPT permittivity and Born charges with their ground state (12 atoms, 16 k-points): 3.5 min on 16 vCPUs (Intel Xeon).", "HSE06 DFPT permittivity and Born charges with their ground state (12 atoms, 75 k-points, further k-points of its own for the field's response): 35 s on 16 vCPUs (AMD EPYC).", "Together these used 71 vCPU-minutes."]}}